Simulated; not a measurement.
{"formula": "Ca2LaPt", "space_group": "Cmcm", "property": "plasma frequency and Fermi velocity", "method": {"name": "r²SCAN", "program": "The DFT code and BoltzTraP2 26.3.1", "known_error": "In our tests on 28 metals, its plasma frequencies missed the measured ones by 13% in the median and were mostly too high, most of all in the magnets Fe and FeSn, at 1.7 and 2.6 times the measured."}, "notes": ["BoltzTraP2 interpolated the bands from 1020 irreducible k-points. The sums over the Fermi surface are at 300 K, without spin–orbit coupling. The plasma frequency is Drude's, unscreened. All electrons are taken to have one mean free path λ, which isn't calculated. Correlations that make electrons heavier are left out.", "These are the figures of the magnetic order that is given, and can change much with that order."], "caution": "The crystal's structure or ground state is in some doubt; see the notes after the results.", "structure": {"cell": {"a": 4.007, "b": 13.044, "c": 9.831}, "sites": [["Ca", "8f", 0, 0.1487, 0.0712], ["La", "4c", 0, 0.4184, 0.25], ["Pt", "4c", 0, 0.764, 0.25]], "relaxed_in": "r²SCAN", "starting_structure": "a calculated one from the Alexandria database"}, "values": {"plasma_frequency_eV": 2.34, "rms_fermi_velocity_1e5_m_per_s": 2.69, "resistivity_times_mean_free_path_1e-16_ohm_m2": 25.8, "lowest_plasma_frequency_eV": 2.04, "highest_plasma_frequency_eV": 2.53, "resistivity_times_mean_free_path_along_best_axis_1e-16_ohm_m2": 21.6, "resistivity_times_mean_free_path_along_worst_axis_1e-16_ohm_m2": 36.6, "spin_polarisation_of_current_percent": -2}, "ground_state": {"method": "r²SCAN", "program": "dft", "energy_above_hull_meV_per_atom": 40, "magnetic_order": "ferromagnetic", "kind_of_order_is_decided_in_this_method": false}, "notes_on_the_results": {"notes": ["The plasma frequency is 2.53 eV along c, 2.42 along a and 2.04 along b, with a root mean square of 2.34.", "The resistivity times λ is 21.6 × 10⁻¹⁶ Ω m² along c, 23.6 along a and 36.6 along b, with a harmonic mean of 25.8.", "The mean plasma frequency is 1.64 eV for the majority spin and 1.68 eV for the minority spin, which add in squares. In these sums the two spins have 0.54 and 0.39 states per eV and atom, with root-mean-square velocities of 2.46 and 2.98 × 10⁵ m/s. With one relaxation time, the current's spin polarisation is 2%, in favour of the minority spin.", "The remaining notes are on the crystal's structure and ground state.", "The magnetic order is undecided, since a rougher run with opposed spins, which are slight within the atomic spheres, ended near or below parallel spins and wasn't followed up. DFT often gives a metal weak moments that the real one lacks, so this one's may not be real."]}, "run_times": {"this_property": ["r²SCAN single point with band energies, 8 runs (8 atoms, 384 k-points, spin-polarised): from 29 s (bands at 66 k-points) to 94 s (bands at 320 k-points) on 16 vCPUs, summing to 7.0 min.", "BoltzTraP2, band interpolation and Boltzmann transport, 4 runs (8 atoms, 14 bands): from 4 s (66 irreducible k-points) to 18 s (1,020 irreducible k-points) on 4 vCPUs (Intel Xeon), summing to 33 s.", "Together these used 1.9 vCPU-hours."]}}